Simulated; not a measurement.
{"formula": "Ba3Sr2Ti5O15", "space_group": "C2/m", "property": "relaxed structure and ground state", "method": {"name": "HSEsol", "program": "dft", "in_general": "The crystal is relaxed with density functional theory in a plane-wave PAW code, using HSEsol, a hybrid of PBEsol with a quarter of exact exchange at short range, with spin. DFT starts from a learned potential's guess (PET-MAD or PET-OMat) where that lies near the starting structure, and from the starting structure too where the guess goes far. A few collinear magnetic orders are tried wherever a moment survives, and the relaxation keeps the starting symmetry unless such an order lowers it. All this is at 0 K, for perfectly ordered crystals, without zero-point energy, spin–orbit coupling, a Hubbard U or long-range dispersion forces. Here r²SCAN relaxes each crystal first and searches its magnetic orders. HSEsol then relaxes it again on a coarser k-mesh, and its energy is corrected to the usual mesh by the change that r²SCAN shows between the two. In HSE06, where we tested it, that leaves an error of about 2 meV per atom in an insulator, and up to 20 in a metal. Where both functionals give a crystal no moments and a gap of over 0.15 eV, and r²SCAN shows that the coarser mesh displaces its structure, that is corrected in the same way.", "caveats": ["HSEsol keeps HSE06's screening length, which HSE06's authors chose partly by its agreement with 13 solids' measured band gaps, and this crystal may have been among them.", "The real crystal has Ba and Sr at random. This is an ordered model of it, in a supercell of five formula units, which isn't cubic."]}, "values": {"volume_Å3_per_atom": 11.99, "density_g_per_cm3": 5.91, "formation_energy_eV_per_atom": -3.359, "band_gap_eV": 3.29, "least_direct_gap_eV": 3.42, "magnetic_order": "none"}, "structure": {"cell": {"a": 16.594, "b": 5.536, "c": 6.78, "beta": 105.8}, "sites": [["Ba", "2a", 0, 0, 0], ["Ba", "4i", 0.4001, 0, 0.6014], ["Sr", "4i", 0.1997, 0, 0.8006], ["Ti", "2c", 0, 0, 0.5], ["Ti", "4i", 0.201, 0, 0.2998], ["Ti", "4i", 0.398, 0, 0.0996], ["O", "2b", 0, 0.5, 0], ["O", "4f", 0.25, 0.25, 0.5], ["O", "4i", 0.1005, 0, 0.3997], ["O", "4i", 0.2994, 0, 0.1989], ["O", "8j", 0.0522, 0.2476, 0.7002], ["O", "8j", 0.1531, 0.2503, 0.0973]], "relaxed_in": "HSEsol", "starting_structure": "a guess, made by putting Sr on some of the Ba sites of a supercell of BaTiO3", "before_relaxation": {"space_group": "C2/m", "cell": {"a": 16.793, "b": 5.598, "c": 6.856, "beta": 105.79}, "sites": [["Ba", "2a", 0, 0, 0], ["Ba", "4i", 0.4, 0, 0.6], ["Sr", "4i", 0.2, 0, 0.8], ["Ti", "2c", 0, 0, 0.5], ["Ti", "4i", 0.2, 0, 0.3], ["Ti", "4i", 0.4, 0, 0.1], ["O", "2b", 0, 0.5, 0], ["O", "4f", 0.25, 0.25, 0.5], ["O", "4i", 0.1, 0, 0.4], ["O", "4i", 0.3, 0, 0.2], ["O", "8j", 0.05, 0.25, 0.7], ["O", "8j", 0.15, 0.25, 0.1]]}}, "notes_on_the_results": {"notes": ["Relaxed Ba₃Sr₂Ti₅O₁₅: space group C2/m, 25 atoms in the primitive cell, 11.99 Å³ per atom, 5.91 g/cm³", "Neighbours: Ba1 and Ba2 have 12 O at 2.76 to 2.81 Å [BaO₁₂ cuboctahedron]. Sr has 12 O at 2.72 to 2.77 Å [SrO₁₂ cuboctahedron]. Ti1, Ti2 and Ti3 have 6 O at 1.93 to 1.99 Å [TiO₆ octahedron]. O1 has 2 Ti at 1.99 Å (180° apart) and 4 Ba (2 at 2.76 and 2 at 2.77 Å). O2 and O6 have 2 Ti at 1.95 to 1.96 Å (178 to 180° apart), 2 Ba at 2.77 to 2.81 Å and 2 Sr at 2.72 to 2.77 Å. O3 and O5 have 2 Ti at 1.96 to 1.97 Å (179 to 180° apart), 3 Ba at 2.76 to 2.80 Å and 1 Sr at 2.73 to 2.77 Å. O4 has 2 Ti at 1.93 Å (180° apart), 3 Sr (1 at 2.76 and 2 at 2.77 Å) and 1 Ba at 2.79 Å. The shortest Sr–Ti distance is 3.36 Å, Ba–Ti 3.38 Å, Ti–Ti 3.86 Å, Ba–Sr 3.91 Å, Ba–Ba 3.91 Å and Sr–Sr 3.91 Å.", "Formation energy: −3.359 eV per atom, from bcc Ba (space group Im-3m), fcc Sr (space group Fm-3m, ferromagnetic in the lowest state that our search found in HSEsol, unlike the real metal), ω-Ti (space group P6/mmm, ferrimagnetic in the lowest state that our search found in HSEsol, unlike the real metal; HSEsol puts this form 27 meV per atom lower than hcp Ti) and O₂ molecules.", "Magnetism: no moments.", "r²SCAN had relaxed the crystal to 12.42 Å³ per atom.", "Band gap (HSEsol): 3.29 eV, indirect, from the zone-boundary point k = (1, 0, −0.5) to Γ. The least direct gap is 3.42 eV, at a point near k = (0.1, 0.06, 0.11). On this structure r²SCAN's gap is 2.28 eV, and its least direct gap is 2.41 eV. Here k is in the reciprocal axes of the conventional cell."]}, "run_times": {"this_calculation": ["The learned potential PET-MAD, first guess at the structure, which DFT may not use (25 atoms): 16 s on 4 vCPUs (AMD EPYC).", "r²SCAN single point, 3 runs (25 atoms): from 6 s (36 k-points, spin-polarised) to 14 s (144 k-points) on 16 vCPUs (AMD EPYC), summing to 31 s.", "r²SCAN single point (25 atoms, 20 k-points): 12 s on 4 vCPUs (Intel Xeon).", "r²SCAN relaxation (25 atoms, 36 k-points, 4 steps): 9 s on 16 vCPUs (AMD EPYC).", "HSEsol relaxation (25 atoms, 20 k-points, 6 steps): 7.0 min on 16 vCPUs (Intel Xeon).", "r²SCAN single point with band energies, 3 runs (25 atoms, 36 k-points): from 7 s (bands at 35 k-points) to 15 s (bands at 86 k-points) on 16 vCPUs (AMD EPYC), summing to 32 s.", "r²SCAN single point with band energies (25 atoms, 36 k-points, bands at 10 k-points): 19 s on 4 vCPUs (Intel Xeon).", "HSEsol single point with band energies (25 atoms, 36 k-points, bands at 9 k-points): 3.3 min on 16 vCPUs (AMD EPYC).", "Together these used 3.1 vCPU-hours."]}}